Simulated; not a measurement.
{"formula": "PaRu3H", "space_group": "Pm-3m", "property": "orbital make-up of the electronic states", "method": {"name": "r²SCAN, with Löwdin's projections of the states", "program": "our DFT code", "known_error": "In our tests on 61 crystals, our DFT code and VASP agreed within 0.05 eV on a centre and 1 point on a share nine times in ten, but another choice of orbitals often changes a share by 10 to 60% of itself, and typically moves a centre by 0.1 eV, or by 0.3 for an early metal's d and 0.7 for a metal's p."}, "notes": ["Our DFT code projects the states on free atoms' orbitals, made orthogonal by Löwdin's method, and our own script averages over energy, so counts and shares are approximate.", "A shell's centre is the mean energy of the middle 80% of its filled states, over all its element's atoms, and its marks are the means around their 10% and 90% points. Its count includes its share of the bonds, so a formally empty shell has one too.", "Energies are from the Fermi level, and states are counted down to −12 eV, or −17 for Pa 6d. A shell may have gaps between its marks, so its centre is a mean and needn't be a level. Weight in a distant band can pull a mark far out, and the centre too.", "In reality the 5f states of Pa are much changed by spin–orbit coupling and by correlation, which are left out, so their figures are only a rough guide.", "Densities of states are of both spins, and are converged to about 5%, except beside narrow peaks and in dips. Those at the Fermi level are averaged over about 0.1 eV, so beside a steep edge they take in its tail.", "The rest of the states lies in shells that aren't named, such as most elements' outer s, or in no orbital, as between the atoms. Most metals' empty p shells aren't projected on, so their neighbours' counts and shares take in part of that weight.", "The d shell of Pa is wide enough to take in part of the neighbours' states, so its weight in the filled states and at the Fermi level can be too high.", "The remaining notes are on the crystal's structure and ground state.", "Few compounds of Pa have been made, so a missing competing phase is likelier than usual.", "DFT can miss strong correlation in the 5f bands of protactinium, so the real states at the Fermi level may be quite different."], "values": {"filled_shells": {"Pa 6d": {"electrons_per_atom": 3.1, "centre_eV": -2.99, "lower_mark_eV": -4.9, "upper_mark_eV": -0.8}, "Pa 5f": {"electrons_per_atom": 1.7, "centre_eV": -1.65, "lower_mark_eV": -3.8, "upper_mark_eV": -0.4}, "Ru 4d": {"electrons_per_atom": 7.2, "centre_eV": -2.36, "lower_mark_eV": -4.5, "upper_mark_eV": -0.7}, "H 1s": {"electrons_per_atom": 1.0, "centre_eV": -7.74, "lower_mark_eV": -8.8, "upper_mark_eV": -5.5}}, "states_at_the_fermi_level_per_eV_per_atom": 0.66, "mean_states_per_eV_per_atom_in_ranges_from_the_fermi_level": {"−1.5 to 0 eV": 1.36, "−0.3 to 0 eV": 0.75, "0 to 0.3 eV": 0.58, "0 to 1.5 eV": 0.5}, "shares_at_the_fermi_level_percent": {"Ru 4d": 64, "Pa 6d": 12, "Pa 5f": 10, "H 1s": 1, "the rest": 13}, "states_at_the_fermi_level_per_eV_per_atom_of_its_element": {"Pa 6d": 0.41, "Pa 5f": 0.32, "Ru 4d": 0.71, "H 1s": 0.017}}, "structure": {"cell": {"a": 4.053}, "sites": [["Pa", "1a", 0, 0, 0], ["Ru", "3c", 0, 0.5, 0.5], ["H", "1b", 0.5, 0.5, 0.5]], "relaxed_in": "r²SCAN", "starting_structure": "a calculated one from the Open Quantum Materials Database"}, "ground_state": {"method": "r²SCAN", "program": "our DFT code", "energy_above_hull_meV_per_atom": 0, "magnetic_order": "none"}, "notes_on_the_results": {"notes": ["Within 1.5 eV of the Fermi level the density of states, per eV and atom and averaged over about 0.1 eV, is highest (3.34) at −1.40 eV. It stays above half of that from −1.68 to −1.23 eV, which reaches beyond those 1.5 eV. Within 1.5 eV of the Fermi level it is lowest (0.38) at +0.75 eV."]}, "run_times": {"this_property": ["Our DFT code, r²SCAN single point with density of states (5 atoms, 9×9×9 k-mesh, 16×16×16 k-mesh for the density of states): 7 s on 4 vCPUs (AMD EPYC)."]}}